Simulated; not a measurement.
{"material": "perovskite SrZrO₃ with 1 Zr for Sr and 1 Sr vacancy in 8 formula units, in the lowest arrangement found, stress-free", "wanted": "its permittivity, soft modes and gap, as a capacitor's dielectric", "method": "Plane-wave PAW DFT in VASP 6.6.1 (a patched build, r10), at 0 K and without spin, in a neutral periodic cell, Sr₆Zr₉O₂₄. It has a cutoff of 600 eV, mostly the GW potentials, a correction for Pulay stress, and 8 k-points, moved a quarter of a step off Γ. The learned potential PET-MAD relaxed all 3 distinct arrangements of the added and missing atoms. It then searched for distortions from 40 shaken starts, and PBEsol relaxed its lowest 3 minima and went on from the lowest. Each functional relaxed the atoms and the lattice itself, and went on downhill wherever a vibration at Γ was unstable, alone or with a strain, whose stiffness was taken from the learned potential. So only distortions with this cell's period were tried. Force constants are by central differences: along all 114 directions in PBEsol, and along the soft and polar ones (20 in r²SCAN+rVV10 and 21 in the LDA) in the others, with PBEsol's between the rest. Optical permittivities and Born charges are by perturbation theory, which VASP doesn't have for meta-GGAs. So each permittivity that is labelled r²SCAN+rVV10 has that functional's structure and forces, but PBEsol's optical part and Born charges on that structure. For fields of 1 MV/cm, the atoms are relaxed at fixed strain under the field's forces on their zero-field Born charges, with the symmetry that the field leaves. Gaps are on a finer mesh through Γ. A hybrid's is for the r²SCAN+rVV10 structure, as PBEsol's gap there plus the hybrid's change from it on a coarse mesh. The dielectric-dependent hybrid is PBE0 with its share of exact exchange set to 1 over PBEsol's mean optical permittivity there.", "definitions": "Permittivities are relative and at fixed strain, for one domain with classical ions at 0 K, and have no part from moving walls, hopping defects or carriers. a, b and c are the conventional axes of the ideal perovskite structure, as this cell deforms them. Where it shears them, values along a, b and c are along the three perpendicular directions that lie nearest to them. A mean is a third of the trace. A numerical range is for every force constant being 0.1 eV/Å² stiffer or softer, and a permittivity is given as over a value where a direction that carries a dipole is too flat to resolve. The permittivity between two fields is the change in electric displacement over the change in field, each applied to the relaxed cell. An axis's soft mode is the lowest transverse vibration that gives at least a tenth of the ions' permittivity along it, or else the one that gives most. Where several give about a tenth, a slight change in the forces can change which that is. A negative frequency is an imaginary one. A polar distortion is one that allows a polarisation which the ions on their ideal sites wouldn't, and may be only a dopant's off-centring. Shifts are from the nearest ideal sites, less the anions' mean shift. Their polarisation has no part from the electrons, and includes that of the atoms that move around a dopant or vacancy, which isn't ferroelectricity. Space groups hold within 0.012 Å, and coordinations are Hoppe's effective ones. A cell's framework is the bonds of the cations on Zr's sites, up to 1.3 times each one's mean length. The cell counts as its phase while it keeps most of the ideal framework's bonds, gains few others, and keeps roughly its shape, so it may be tilted, distorted, or rebuilt around a dopant.", "known_errors": ["Against measurements, where the first method is judged by marks that were set beforehand. In these checks alone, a cell with any polar distortion counts as having a 1/ε of 0, since none of the measured crystals is ferroelectric.", "1/ε of zirconates, hafnates, scandates and like perovskites at room temperature, in r²SCAN+rVV10, PBEsol and the LDA: 22 values are off by a mean 10%, 13% and 11%, or with signs −2.5%, −8% and −2.3% (mark 20%). That passes.", "1/ε between undoped oxides or their axes, in r²SCAN+rVV10, PBEsol and the LDA: 20 changes are off by 23%, 24% and 26% of their mean size (mark 50%); the sign is right in 20, 20 and 20 of 20 (mark 80%). That passes. Scored again afterwards, with each polar cell's own permittivity: 20 changes are off by 24%, 26% and 26% of their mean size; the sign is right in 20, 19 and 20 of 20.", "1/ε with doping or alloying, in rutile, perovskites and MgO, where Al in rutile has only a sign, in r²SCAN+rVV10, PBEsol and the LDA: 7 changes are off by 132%, 122% and 136% of their mean size (mark 50%); the sign is right in 8, 5 and 7 of 10 (mark 80%). That misses. Scored again afterwards, with each polar cell's own permittivity: 7 changes are off by 62%, 72% and 63% of their mean size; the sign is right in 8, 6 and 7 of 10.", "The permittivity in a field has no check against measurements for such oxides.", "Undoped oxides' soft modes at room temperature, in r²SCAN+rVV10, PBEsol and the LDA: 11 values are off by a mean 17%, 27% and 15%, or with signs −14%, −27% and −9% (mark 15%). That misses.", "Undoped oxides' lattice constants at room temperature, in r²SCAN+rVV10, PBEsol and the LDA: 12 values are off by a mean 0.2%, 0.3% and 1.2%, or with signs −0.2%, −0.3% and −1.2% (mark 0.5%). That passes.", "Undoped oxides' optical permittivity, which for the first method is PBEsol's on its structure, in r²SCAN+rVV10, PBEsol and the LDA: 7 values are off by a mean 15%, 16% and 15%, or with signs 15%, 16% and 15% (mark 10%). That misses.", "Undoped oxides' gaps, mostly optical ones, in HSE06, the dielectric-dependent hybrid, r²SCAN+rVV10, PBEsol and the LDA: 18 values are off by a mean 8%, 6%, 29%, 42% and 40%, or with signs −2.6%, 3.0%, −29%, −42% and −40% (mark 10%); 11 changes are off by 38%, 20%, 38%, 48% and 43% of their mean size (mark 50%); the sign is right in 10, 11, 10, 9 and 10 of 11 (mark 80%). That passes.", "A ferroelectric cell's permittivity is that of one frozen domain. So a dopant or strain that makes it more polar can lower it here, and yet raise it at room temperature, by bringing the Curie point nearer. No such permittivity has a check against measurements.", "A finer k-mesh moved a soft mode's force constant by up to 0.1 eV/Å² in rutile, anatase and SrTiO₃, which is about 3% of a permittivity of 100, and 30% of one of 1,000. Equivalent axes can differ by as much. Four cases were repeated whole on finer meshes, which moved their gaps by under 1%.", "In the first 63 repeats in Quantum ESPRESSO, with other potentials, PBEsol's 1/ε differed by a median 3%. Soft crystals differed more: KTaO₃'s permittivity was about 330 here and 2,500 there, and BaO's 109 and 75.", "A doped cell is one arrangement, and not an average over them. So the arrangement, and the cell's shape, can decide the sign of a change, and of a trend with the share.", "The learned potential slightly favours polar forms. Of the first 135 cells that were searched again from another seed, two ended lower, by 1 and 4 meV per formula unit. "], "doubts": ["Some of these results are doubtful; see the notes after them."], "static_permittivity_along_a_b_c": {"r²SCAN+rVV10": [29.0, 28.4, 43.2], "PBEsol": [31.7, 30.6, 54.9]}, "mean_static_permittivity": {"r²SCAN+rVV10": 33.5, "PBEsol": 39.1}, "optical_permittivity_along_a_b_c": {"PBEsol on the r²SCAN+rVV10 structure": [4.63, 4.66, 4.75], "PBEsol": [4.63, 4.66, 4.74]}, "along c (the most polarisable axis in PBEsol)": {"static_permittivity's_numerical_range": {"r²SCAN+rVV10": [40.0, 47.7], "PBEsol": [48.2, 66.3]}, "permittivity_between_fields_of_±1_MV_per_cm": {"r²SCAN+rVV10": 43.0, "PBEsol": 53.3}, "polarisation_gained_in_each_field_uC_per_cm2": {"r²SCAN+rVV10": [3.72, 3.72], "PBEsol": [4.63, 4.63]}, "energy_stored_in_each_field_J_per_cm3": {"r²SCAN+rVV10": [1.84, 1.84], "PBEsol": [2.29, 2.29]}}, "its_share_of_the_ions'_permittivity": {"r²SCAN+rVV10": [0.13, 0.22, 0.41], "PBEsol": [0.14, 0.29, 0.5]}, "the_cell's_lowest_and_highest_optical_vibration_per_cm": {"PBEsol": [795]}, "gap_eV": {"r²SCAN+rVV10": 4.18, "PBEsol": 3.63, "HSE06": 5.25, "dielectric-dependent hybrid": 5.67}, "dielectric-dependent_hybrid's_share_of_exact_exchange": 0.214, "space_group": {"r²SCAN+rVV10": "Pmm2, with a polar distortion", "PBEsol": "Pmm2, with a polar distortion", "LDA": "Pmm2, with a polar distortion"}, "a_b_c_A": {"r²SCAN+rVV10": [4.073, 4.107, 4.031], "PBEsol": [4.066, 4.093, 4.025]}, "angles_deg": {"r²SCAN+rVV10": [90.0, 90.0, 90.0], "PBEsol": [90.0, 90.0, 90.0]}, "volume_per_formula_unit_A3": {"r²SCAN+rVV10": 67.43, "PBEsol": 66.98}, "mean_polar_shift_of_Zr_along_a_b_c_A": {"r²SCAN+rVV10": [0.0, 0.102, 0.0], "PBEsol": [0.0, 0.099, 0.0]}, "polarisation_of_the_ions'_shifts_by_formal_charges_uC_per_cm2": {"r²SCAN+rVV10": 12.0, "PBEsol": 11.7}, "mean_angle_at_the_anions_that_join_octahedra_deg": {"r²SCAN+rVV10": 152.4, "PBEsol": 152.3}, "what_explains_them_in_r²SCAN+rVV10": {"by_element": {"Sr": {"mean_bond_A": 2.645, "shortest_bond_A": 2.387, "coordination": 7.9, "largest_shift_A": 0.2, "mean_PBEsol_born_charge_along_a_b_c_e": [2.52, 2.66, 2.37]}, "Zr": {"mean_bond_A": 2.101, "shortest_bond_A": 2.006, "coordination": 5.8, "largest_shift_A": 0.58, "mean_PBEsol_born_charge_along_a_b_c_e": [5.57, 5.44, 5.98]}, "O": {"largest_shift_A": 0.76, "mean_PBEsol_born_charge_along_a_b_c_e": [-2.72, -2.71, -2.83]}}, "framework's_bonds": {"ideal": 48, "lost": 0, "new": 0}, "valence_edge": {"over_the_mean_potential_at_the_oxygen_cores_eV": 121.66, "elements'_shares": {"O": 0.97}}, "conduction_edge": {"over_the_mean_potential_at_the_oxygen_cores_eV": 125.84, "elements'_shares": {"Zr": 0.81, "Sr": 0.12, "O": 0.07}}}, "changes": {"from": "perovskite SrZrO₃, stress-free", "1000 over the mean static permittivity": {"r²SCAN+rVV10": 0.7, "PBEsol": -1.2, "methods_agree_on_the_sign": "no"}, "the permittivity between fields of ±1 MV/cm along the most polarisable axis": {"r²SCAN+rVV10": 7.1, "PBEsol": 13.9, "methods_agree_on_the_sign": "yes"}, "the gap, in eV": {"r²SCAN+rVV10": -0.12, "PBEsol": -0.13, "HSE06": -0.1, "dielectric-dependent hybrid": -0.1, "methods_agree_on_the_sign": "yes"}}, "a_further_search": "A search three times as long as the first, from another seed, ended no more than 0.5 meV per formula unit lower in PBEsol.", "r²SCAN+rVV10_structure": {"cell_A": [[8.147, 0.0, 0.0], [0.0, 8.214, 0.0], [0.0, 0.0, 8.062]], "fractional_positions": {"Sr": "0.0000 0.9781 0.0000; 0.0000 0.4911 0.0000; 0.0000 0.5118 0.5000; 0.5000 0.9844 0.0000; 0.5000 0.0154 0.5000; 0.5000 0.5205 0.5000", "Zr": "0.0000 0.0672 0.5000; 0.2575 0.2537 0.2471; 0.2575 0.2537 0.7529; 0.2485 0.7497 0.2498; 0.2485 0.7497 0.7502; 0.7425 0.2537 0.2471; 0.7425 0.2537 0.7529; 0.7515 0.7497 0.2498; 0.7515 0.7497 0.7502", "O": "0.1969 0.2113 0.0000; 0.0000 0.2641 0.3233; 0.1875 0.9995 0.3201; 0.3034 0.2783 0.5000; 0.0000 0.2641 0.6767; 0.1875 0.9995 0.6799; 0.2609 0.8164 0.0000; 0.0000 0.7176 0.2119; 0.2585 0.4967 0.2222; 0.2392 0.6989 0.5000; 0.0000 0.7176 0.7881; 0.2585 0.4967 0.7778; 0.8031 0.2113 0.0000; 0.5000 0.1854 0.2239; 0.8125 0.9995 0.3201; 0.6966 0.2783 0.5000; 0.5000 0.1854 0.7761; 0.8125 0.9995 0.6799; 0.7391 0.8164 0.0000; 0.5000 0.7947 0.2746; 0.7415 0.4967 0.2222; 0.7608 0.6989 0.5000; 0.5000 0.7947 0.7254; 0.7415 0.4967 0.7778"}}, "notes_on_the_results": {"doubts": ["In r²SCAN+rVV10, PBEsol and the LDA the cell is polar, so its permittivity may be a frozen ferroelectric's, and far from that at room temperature."]}, "run_times": ["a search with the learned potential PET-MAD, 2 runs (39 atoms): 141 to 330 s each on 16 vCPUs (AMD EPYC, Intel Xeon).", "PBEsol relaxation in VASP, 10 runs (39 atoms): 281 to 453 s each on 32 vCPUs (AMD EPYC, Intel Xeon).", "PBEsol forces on displaced atoms in VASP, 4 runs (39 atoms): 1,685 to 2,059 s each on 32 vCPUs (AMD EPYC).", "r²SCAN+rVV10 relaxation in VASP (39 atoms): 1,677 s on 32 vCPUs (AMD EPYC).", "PBEsol permittivity and Born charges by perturbation theory in VASP, 2 runs (39 atoms): 1,777 to 1,953 s each on 32 vCPUs (Intel Xeon).", "r²SCAN+rVV10 forces on displaced atoms in VASP, 4 runs (39 atoms): 1,049 to 1,169 s each on 32 vCPUs (AMD EPYC, Intel Xeon).", "r²SCAN+rVV10 relaxation under constant forces in VASP (39 atoms): 1,677 s on 32 vCPUs (AMD EPYC).", "r²SCAN+rVV10 levels on a fine mesh in VASP (39 atoms): 869 s on 32 vCPUs (AMD EPYC).", "PBEsol relaxation under constant forces in VASP (39 atoms): 505 s on 32 vCPUs (AMD EPYC).", "PBEsol levels on a fine mesh in VASP, 2 runs (39 atoms): 620 to 825 s each on 32 vCPUs (AMD EPYC, Intel Xeon).", "LDA relaxation in VASP (39 atoms): 691 s on 32 vCPUs (AMD EPYC).", "LDA forces on displaced atoms in VASP, 3 runs (39 atoms): 167 to 1,390 s each on 32 vCPUs (AMD EPYC, Intel Xeon).", "LDA permittivity and Born charges by perturbation theory in VASP (39 atoms): 1,559 s on 32 vCPUs (Intel Xeon).", "LDA relaxation under constant forces in VASP (39 atoms): 386 s on 32 vCPUs (AMD EPYC).", "LDA levels on a fine mesh in VASP (39 atoms): 659 s on 32 vCPUs (AMD EPYC).", "HSE06 single point in VASP (39 atoms): 973 s on 32 vCPUs (Intel Xeon).", "dielectric-dependent hybrid single point in VASP (39 atoms): 751 s on 32 vCPUs (Intel Xeon)."]}